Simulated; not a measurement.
{"formula": "AsO2", "space_group": "Pnma", "property": "point defect", "of": {"defect": "O vacancy", "site": ["O", "4c", 0.4069, 0.25, 0.4434]}, "method": {"name": "HSE06 supercell at one k-point, with the atoms held where r²SCAN+rVV10 left them after a search in PBEsol, and corrected for its size", "program": "VASP 6.6.1, with our DFT code for the band gap and the permittivities, and pydefect 0.10.1 for the correction", "known_error": "Seven anion vacancies' levels were 0.5 eV from measured ones on average."}, "notes": ["Charges from +2 to −2 were calculated, in a supercell of 96 atoms whose images lie 11.1 Å apart. There, at one mean-value k-point, away from Γ, VASP relaxed 13 defect structures with PBEsol, and then, with r²SCAN+rVV10, the best at each charge that the defect held. A relaxation stops, often at its first step in the second functional, once it is predicted to gain under 4 meV more in the first or 8 meV in the second, and that gain is counted. One that runs out of steps may have up to 50 meV left. The size correction (after Kumagai and Oba) uses a static permittivity of 5.6 to 14.2 by axis. Of three sites it is on the one that is lowest at a charge of 0, by 0.58 and 0.72 eV in PBEsol. Its other charges were started only there, and on another site its levels may differ.", "Only the nearest neighbours are listed, so longer bonds may be left out.", "The remaining notes are on the crystal's structure and ground state.", "The gap in r²SCAN+rVV10 is typically 20 to 30% too narrow, by our tests."], "caution": "Some of these results are doubtful; see the notes after them.", "structure": {"cell": {"a": 8.458, "b": 5.242, "c": 7.251}, "sites": [["As", "4c", 0.0722, 0.25, 0.1731], ["As", "4c", 0.2665, 0.25, 0.8044], ["O", "4c", 0.2495, 0.25, 0.0555], ["O", "4c", 0.4069, 0.25, 0.4434], ["O", "8d", 0.0846, 0.5045, 0.321]], "relaxed_in": "r²SCAN+rVV10", "starting_structure": "a measured one from the Crystallography Open Database"}, "values": {"host_band_gap_eV": 5.53, "stable_charges": null, "transition_levels": [{"charges": "+2/0", "above_valence_band_eV": null, "below_conduction_band_eV": null}, {"charges": "0/-2", "above_valence_band_eV": null, "below_conduction_band_eV": null}]}, "ground_state": {"method": "r²SCAN+rVV10", "program": "our DFT code", "energy_above_hull_meV_per_atom": 0, "magnetic_order": "none"}, "notes_on_the_results": {"notes": ["From another starting structure this defect rearranged the whole cell, so a lower form exists, its energies are upper limits, and its levels may be wrong.", "VASP then ran HSE06 on five of the defect's structures and on the perfect cell, with the atoms held. Those are the states that were stable in r²SCAN or might become so, and the hybrid hasn't tested any other charge. The valence-band top is the perfect cell's highest level, moved by r²SCAN's step from its k-point to the true top, and the gap of 5.5 eV is HSE06's by our DFT code.", "The study in r²SCAN has these doubts. At a charge of +2, but for the move of the valence-band top to HSE06's, holes are bound hardly more deeply than in the perfect crystal, if at all, and may lie on the host. So that charge isn't counted. At a charge of −2, but for the move of the conduction-band bottom to HSE06's, electrons are bound hardly more deeply than in the perfect crystal, if at all, and may lie on the host. So that charge isn't counted. A separate search, for the crystal's doping limits, found this defect lower, with a formation energy at the valence-band top of 8.36 eV at a charge of −2, though perhaps on another site. So a stable charge or a level may be missing or wrong here. Whether a charge more positive than 0 is stable isn't known, since that turns on an energy that this method can't give. Whether a charge more negative than 0 is stable isn't known, since that turns on an energy that this method can't give. The hybrid ran only on its structures, so a level beside a charge of +2 and −2 isn't settled here either.", "As the Fermi level rises through the gap, the defect's charge seems to go from +2 to 0, then −2. (+2/0) isn't settled, and came out 0.97 eV above the valence-band top and 4.56 eV below the conduction-band bottom. It takes more than one electron at once (negative U), and there the charge +1 lies 0.34 eV higher. (0/−2) isn't settled, and came out 4.26 eV above the valence-band top and 1.27 eV below the conduction-band bottom. It takes more than one electron at once (negative U), and there the charge −1 lies 0.66 eV higher.", "Counting from the valence-band top, the study from r²SCAN+rVV10's energies, in the same gap, has (+2/0) at 0.83 eV; (0/−2) at 4.14 eV. Not all of that study's levels are settled.", "At a charge of 0, its nearest As (at first 1.63 Å away) moves about 0.2 Å inwards. At a charge of −2, one O atom nearby moves 1.0 Å towards the site, and then has 3 As at 1.97 to 2.13 Å. At a charge of +2, one O atom nearby moves 1.2 Å, to lie between two empty sites, and then has 2 As at 1.77 to 1.80 Å, while one other O atom moves 0.7 Å towards the site.", "At a charge of +1, HSE06 leaves a force of 0.7 eV/Å, net of any in the perfect cell, on an atom of a localised state that misses being stable by 0.34 eV, so that state might gain up to some tenths of an eV by relaxing.", "HSE06 often makes so wide a gap too narrow, by a few tenths of an eV or, in the widest, by over 2 eV, so levels may lie further from one edge or both than is given, and one just inside the true gap may be missed.", "The remaining notes are on the crystal's structure and ground state.", "Only estimates put some other structures of this formula higher, so one may still be lower. They rest partly on a stored DFT result in ABINIT's r²SCAN, shifted by a fit to the scale of our DFT code's r²SCAN+rVV10, and partly on structures that a learned potential relaxed, and DFT didn't."]}, "run_times": {"this_property": ["Our DFT code, r²SCAN single point, 2 runs (24 atoms): 12 s (36 k-points) and 29 s (120 k-points) on 4 vCPUs (AMD EPYC).", "Our DFT code, r²SCAN single point with band energies, 3 runs (24 atoms, 36 k-points): from 8 s (bands at 27 k-points) to 12 s (bands at 66 k-points) on 16 vCPUs (AMD EPYC), summing to 31 s.", "Our DFT code, r²SCAN single point with band energies (24 atoms, 64 k-points, bands at 4 k-points): 18 s on 4 vCPUs (AMD EPYC).", "Our DFT code, HSE06 single point with band energies (24 atoms, 24 k-points, bands at 4 k-points): 97 s on 16 vCPUs (AMD EPYC).", "Our DFT code, r²SCAN DFPT Γ-point phonons, permittivity and Born charges with their ground state (24 atoms, 36 k-points, further k-points of its own for the field's response): 63 s on 16 vCPUs (AMD EPYC).", "pydefect, finite-size charge corrections, 16 runs: 2 to 4 s each on 4 vCPUs, summing to 41 s.", "Its runs, timed or not, include those on the perfect crystal, and the semilocal search for the defect's structures."]}}